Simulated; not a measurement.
{"formula": "Ba2InIrO6", "space_group": "Fm-3m", "property": "phonon spectrum", "method": {"name": "harmonic phonons by finite displacements in r²SCAN", "program": "Our DFT code for the forces and phonopy 4.13 for the interpolation, with our own scripts for the force constants and sums", "known_error": "In our tests of r²SCAN, 11 of 136 crystals with a measured structure had an imaginary mode, and in 7 crystals whose lowest mode was at 20i to 73i cm⁻¹, VASP's lay within 9 cm⁻¹ of it."}, "notes": ["The force constants are from frozen waves at 3 distinct wavevectors, on a superlattice that is at least 11 Å across.", "The electrons are smeared by 0.15 eV, which weakens any anomaly that comes from the Fermi surface.", "The zone's boundary is listed only where a wave doubles the cell.", "The k-points can move a metal's low modes far: in our tests a denser mesh raised one by half in one metal, and made a large imaginary one real in another.", "The spectrum is that of this magnetic state, and weak moments that the real metal lacks could hide an instability.", "The dispersion's lines are in the reciprocal axes of the conventional cell, and run from Γ up to the wave that doubles the primitive cell. A point with * is interpolated, which is least sure for the lowest branches, and can make a real mode imaginary.", "A negative frequency is an imaginary one.", "The values leave out spin–orbit coupling.", "The remaining notes are on the crystal's structure and ground state.", "Without a U, r²SCAN can turn an insulating oxide or halide with moments into a metal.", "The magnetic orders were compared without spin–orbit coupling, which is strong on Ir, and can change which is lowest.", "r²SCAN can give a metal moments that are too large, or that the real one lacks, and can choose the wrong order."], "caution": "Some of these results are doubtful; see the notes after them.", "structure": {"cell": {"a": 8.226}, "sites": [["Ba", "8c", 0.25, 0.25, 0.25], ["In", "4a", 0, 0, 0], ["Ir", "4b", 0.5, 0.5, 0.5], ["O", "24e", 0.2601, 0, 0]], "relaxed_in": "r²SCAN", "starting_structure": "a calculated one from the Alexandria database"}, "values": {"has_imaginary_modes": true, "most_imaginary_frequency_cm-1": -361, "most_imaginary_at": "X", "highest_frequency_cm-1": 771, "optical_frequencies_at_gamma_cm-1": [64, 64, 64, 114, 114, 114, 119, 119, 119, 206, 206, 206, 246, 246, 246, 280, 280, 280, 297, 297, 297, 393, 393, 592, 592, 592, 771], "frequencies_at_zone_boundary_cm-1": {"X": [-361, 89, 89, 89, 99, 99, 103, 108, 108, 114, 131, 192, 192, 201, 209, 209, 255, 255, 257, 257, 272, 313, 313, 352, 372, 469, 587, 587, 587, 687], "L": [77, 77, 91, 91, 96, 100, 132, 137, 137, 142, 142, 168, 188, 188, 188, 229, 263, 263, 273, 273, 302, 302, 323, 362, 456, 456, 502, 502, 608, 749]}, "dispersion_cm-1": {"(ζ, 0, 0)": {"ζ = 0": [0, 0, 0, 64, 64, 64, 114, 114, 114, 119, 119, 119, 206, 206, 206, 246, 246, 246, 280, 280, 280, 297, 297, 297, 393, 393, 592, 592, 592, 771], "ζ = 1/2*": [60, 60, 87, 88, 102, 108, 108, 115, 115, 140, 140, 140, 145, 191, 206, 206, 248, 248, 261, 270, 270, 309, 309, 318, 327, 503, 551, 596, 596, 733], "ζ = 1": [-361, 89, 89, 89, 99, 99, 103, 108, 108, 114, 131, 192, 192, 201, 209, 209, 255, 255, 257, 257, 272, 313, 313, 352, 372, 469, 587, 587, 587, 687]}, "(ζ, ζ, 0)": {"ζ = 0": [0, 0, 0, 64, 64, 64, 114, 114, 114, 119, 119, 119, 206, 206, 206, 246, 246, 246, 280, 280, 280, 297, 297, 297, 393, 393, 592, 592, 592, 771], "ζ = 1/2*": [42, 78, 93, 95, 102, 103, 116, 128, 136, 143, 150, 152, 190, 190, 206, 239, 250, 260, 275, 281, 283, 296, 326, 349, 350, 427, 514, 589, 601, 738], "ζ = 1": [-361, 89, 89, 89, 99, 99, 103, 108, 108, 114, 131, 192, 192, 201, 209, 209, 255, 255, 257, 257, 272, 313, 313, 352, 372, 469, 587, 587, 587, 687]}, "(ζ, ζ, ζ)": {"ζ = 0": [0, 0, 0, 64, 64, 64, 114, 114, 114, 119, 119, 119, 206, 206, 206, 246, 246, 246, 280, 280, 280, 297, 297, 297, 393, 393, 592, 592, 592, 771], "ζ = 1/4*": [49, 49, 88, 101, 106, 106, 106, 114, 114, 124, 128, 128, 199, 199, 211, 239, 256, 256, 274, 274, 298, 299, 299, 331, 401, 401, 566, 566, 611, 750], "ζ = 1/2": [77, 77, 91, 91, 96, 100, 132, 137, 137, 142, 142, 168, 188, 188, 188, 229, 263, 263, 273, 273, 302, 302, 323, 362, 456, 456, 502, 502, 608, 749]}}, "density_of_states": {"bin_width_cm-1": 40, "percent_of_modes": [0, 5, 19, 13, 8, 7, 15, 9, 6, 2, 1, 1, 1, 2, 6, 1, 0, 0, 3, 0], "percent_imaginary": 1.4}, "mean_frequency_cm-1": null, "zero_point_energy_meV_per_atom": null, "vibrational_entropy_J_per_K_mol_atoms": null, "isochoric_heat_capacity_J_per_K_mol_atoms": null}, "ground_state": {"method": "r²SCAN", "program": "our DFT code", "energy_above_hull_meV_per_atom": 0, "magnetic_order": "ferromagnetic", "kind_of_order_is_decided_in_this_method": false}, "notes_on_the_results": {"notes": ["The imaginary modes weren't calculated again with more k-points, although too few can make one where the bands are steep.", "There are imaginary modes at 1 of the 3 wavevectors that were calculated. The lowest calculated mode is 361i cm⁻¹ at X. It has 100% of its kinetic energy on O, and moves the atoms mostly across the wavevector. O moves furthest. So in r²SCAN the crystal would distort at 0 K, but that functional can invent such a mode in a magnetic metal. In our test it gave a stable ferromagnet (hcp Co) a mode of about 250i cm⁻¹ in two codes, where PBEsol has a real one at 266 cm⁻¹.", "The sums over the modes don't count as values, since they need every mode to be real. With every imaginary mode, which is 1.4% of all, taken as a real one of the same size, the sums over the zone give a mean frequency of 256 cm⁻¹, a zero-point energy of 47.7 meV per atom, and at 298 K an entropy of 27.0 and a heat capacity of 21.4 J/(K·mol of atoms). The lowest gap in the spectrum runs from 613 to 687 cm⁻¹.", "It's calculated as a metal, without LO–TO splitting, so if the real crystal has a gap, the top of each band of modes may be too low.", "The forces are those of its calculated ferromagnetic order at 0 K.", "The remaining notes are on the crystal's structure and ground state.", "Learned potentials relaxed some other structures of this formula and put them higher, and DFT didn't calculate them, so one may still be lower.", "The magnetic order is undecided, since the lowest states are too close to rank with confidence.", "The Ir ions lie on a symmetry axis and, by a rough count from the net moment, may have their d level partly filled. Uniform strains that split it led to no clearly lower state, but no run started from a Jahn–Teller distortion that alternates from ion to ion. So r²SCAN could have missed a gap that needs such a distortion, or an order of the orbitals or charges.", "Spin–orbit coupling takes the ground state's density of states at the Fermi level from 0.41 to 0.22 per eV per atom.", "By the formula's charges, its Ir has four 5d electrons, and in an octahedron spin–orbit coupling usually leaves such an ion with no moment (J = 0). So the real crystal may well have no moments on Ir, and no order of them. In our tests K₂OsBr₆ and Ba₂YIrO₆ kept their moments even with the coupling, though both are really non-magnetic (Warzanowski et al., doi:10.1103/PhysRevB.108.125120, 2023; and Hammerath et al., arXiv:1707.06027, 2017)."]}, "run_times": {"this_property": ["Our DFT code, r²SCAN single point (10 atoms, 8×8×8 k-mesh, spin-polarised): 20 s on 4 vCPUs (Intel Xeon).", "Our DFT code, r²SCAN single point, 12 runs (spin-polarised): from 44 s to 2.5 min (both of those: 20 atoms, 256 k-points) on 16 vCPUs, summing to 16 min.", "phonopy, phonon spectrum and thermal properties from given force constants (10 atoms): 2 s on 4 vCPUs (AMD EPYC).", "phonopy, phonon density of states from given force constants (10 atoms): 2 s on 4 vCPUs (AMD EPYC).", "phonopy, phonon dispersion from given force constants (10 atoms): 2 s on 4 vCPUs (AMD EPYC).", "Together these used 4.3 vCPU-hours."]}}